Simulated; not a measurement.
{"formula": "CaLa3Bi4", "space_group": "Pm-3m", "property": "relaxed structure and formation energy", "method": {"name": "r²SCAN+rVV10", "program": "our DFT code"}, "notes": ["A learned potential took the relaxation's first steps, and DFT finished it. No distortion of lower symmetry was looked for, except any that an order of spins or orbitals brings, so the crystal may be unstable against one.", "The hull is built from a list of measured and predicted phases of these elements, in the same method. Most of those were relaxed by a learned potential and then loosely by DFT, which in a few left the potential's cell as it was.", "Without spin–orbit coupling, which lowers free atoms of Tl, Pb, Bi and Po, the cohesive energy is too high.", "The states at the Fermi level are averaged over about 0.1 eV.", "A label such as Bi1 counts that element's sites, in the structure's order.", "The formation energy is relative to fcc Ca, double hcp La and rhombohedral Bi.", "Our list of phases has no other structure of this formula, so none was compared."], "caution": "Some of these results are doubtful; see the notes after them.", "structure": {"cell": {"a": 6.596}, "sites": [["Ca", "1a", 0, 0, 0], ["La", "3c", 0, 0.5, 0.5], ["Bi", "1b", 0.5, 0.5, 0.5], ["Bi", "3d", 0.5, 0, 0]], "relaxed_in": "r²SCAN+rVV10", "before_relaxation": {"source": "a calculated one from the Alexandria database", "space_group": "Pm-3m", "cell": {"a": 6.635}, "sites": [["Ca", "1a", 0, 0, 0], ["La", "3c", 0, 0.5, 0.5], ["Bi", "1b", 0.5, 0.5, 0.5], ["Bi", "3d", 0.5, 0, 0]]}}, "values": {"formation_energy_eV_per_atom": -1.149, "energy_above_hull_meV_per_atom": 65, "cohesive_energy_eV_per_atom": 4.28, "band_gap_eV": 0.0, "states_at_fermi_level_per_eV_per_atom": 0.57, "unenhanced_sommerfeld_coefficient_mJ_per_K2_per_mol_of_atoms": 1.35, "density_g_per_cm3": 7.48, "volume_Å3_per_atom": 35.88, "magnetic_order": "none", "formation_energy_with_spin_orbit_eV_per_atom": -1.173, "band_gap_with_spin_orbit_eV": 0.0, "states_at_fermi_level_with_spin_orbit_per_eV_per_atom": 0.42, "dimensions_of_bonding": 3, "is_polar": false, "nearest_neighbours_Å": {"Ca–Bi": 3.3, "La–Bi": 3.3}, "neighbours": {"Ca": "6 Bi at 3.30 Å [octahedron]", "La": "6 Bi at 3.30 Å [octahedron]", "Bi1": "6 La at 3.30 Å [octahedron]", "Bi2": "2 Ca at 3.30 Å and 4 La at 3.30 Å"}, "lowest_mixture_of_other_formulas": [{"formula": "LaBi", "space_group": "Fm-3m", "share_of_atoms": 0.727, "formation_energy_eV_per_atom": -1.305, "structure_is_from": "the Materials Project"}, {"formula": "Ca11Bi10", "space_group": "I4/mmm", "share_of_atoms": 0.239, "formation_energy_eV_per_atom": -0.98, "structure_is_from": "the Materials Project"}, {"formula": "LaBi2", "space_group": "C2/m", "share_of_atoms": 0.034, "formation_energy_eV_per_atom": -0.887, "structure_is_from": "our own calculations"}], "energy_above_that_mixture_meV_per_atom": 65}, "notes_on_the_results": {"notes": ["The values with spin–orbit coupling rest on a further run, with no atom moved. All the others leave it out. In our tests on six compounds, our DFT code and VASP differed by 0.01 eV per atom on average in the coupling's effect on the formation energy. The coupling's change in the states at the Fermi level is only rough, above all near a band's edge, since its tetrahedra aren't corrected for the bands' curvature.", "No lower state came from starting with parallel spins.", "Spin–orbit coupling's change in the states at the Fermi level is so large that it may come from a sharp peak in the density of states, and is then unreliable."], "on_the_method": {"known_error": "On compounds with a large volume per atom in our tests, it missed measured formation enthalpies by 0.06 eV per atom and volumes by 1.7% on average. Its competing phases and elements may have used any of our builds. Put on one zero, their energies agreed within 0.13 meV per atom in nine of ten, but about one magnetic run in fifty ended in another state."}}, "run_times": {"relaxation_and_ground_state": ["The learned potential PET-MAD, first guess at the structure, which DFT may not use (8 atoms): 13 s on 4 vCPUs (AMD EPYC).", "Our DFT code, r²SCAN+rVV10 single point, 4 runs (8 atoms): from 6 s (108 k-points, light settings) to 11 s (32 k-points, spin-polarised) on 4 vCPUs (AMD EPYC), summing to 34 s.", "Our DFT code, r²SCAN+rVV10 relaxation (8 atoms, 128 k-points, 4 steps): 16 s on 4 vCPUs (Intel Xeon).", "Our DFT code, r²SCAN+rVV10 relaxation (8 atoms, 500 k-points, 3 steps): 8 s on 16 vCPUs (AMD EPYC).", "Our DFT code, r²SCAN+rVV10 single point with band energies (8 atoms, 256 k-points, bands at 48 k-points): 19 s on 4 vCPUs (Intel Xeon).", "Our DFT code, r²SCAN+rVV10 single point with density of states (8 atoms, 5×5×5 k-mesh, 10×10×10 k-mesh for the density of states): 15 s on 4 vCPUs (Intel Xeon).", "Our DFT code, r²SCAN+rVV10+SOC single point with density of states (8 atoms, 5×5×5 k-mesh, 10×10×10 k-mesh for the density of states): 19 s on 16 vCPUs (AMD EPYC).", "Together these used 14 vCPU-minutes."]}}